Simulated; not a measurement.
{"formula": "As2SeS2", "space_group": "R-3m", "property": "band gap under pressure", "method": {"name": "r²SCAN+rVV10, from cells of slightly less and more volume with the shape and atoms relaxed, at 0 K", "program": "dft", "known_error": "In our tests of r²SCAN on nine mostly stiff crystals without moments, the gap's dE/d ln V was on average 1.0 eV from the measured one and its dE/dP 7 meV per GPa, though a soft crystal's error per GPa can be many times that."}, "notes": ["Its molecules, chains or layers are only weakly bound to one another, so the modulus, and any slope per GPa, is rough."], "caution": "The crystal's structure or ground state is in some doubt; see the notes after the results.", "values": {"gap_slope_with_pressure_meV_per_GPa": -31.3, "gap_slope_with_log_volume_eV": 1.06, "least_direct_gap_slope_with_log_volume_eV": 3.16, "hydrostatic_bulk_modulus_GPa": 34.0}, "structure": {"cell": {"a": 3.665, "c": 27.463}, "sites": [["As", "6c", 0, 0, 0.3988], ["Se", "3a", 0, 0, 0], ["S", "6c", 0, 0, 0.2194]], "relaxed_in": "r²SCAN+rVV10", "starting_structure": "a calculated one from the Alexandria database"}, "ground_state": {"method": "r²SCAN+rVV10", "program": "dft", "energy_above_hull_meV_per_atom": 119, "band_gap_eV": 0.88, "magnetic_order": "none"}, "notes_on_the_results": {"notes": ["With 2% less and more volume (steps of 0.02 in ln V), and the shape and atoms relaxed, the pressure changes by +0.76 and −0.60 GPa, which is a bulk modulus of 34.0 GPa. Each 1% of volume changes a by 0.13% and c by 0.75%.", "The r²SCAN+rVV10 gap changes by −24 meV when squeezed and by +19 meV when stretched, so dE/d ln V is 1.06 eV and dE/dP is −31.3 meV per GPa.", "The least direct gap changes by −73 meV when squeezed and by +54 meV when stretched, so its dE/d ln V is 3.16 eV and its dE/dP is −92.9 meV per GPa.", "The remaining notes are on the crystal's structure and ground state.", "The crystal lies 119 meV per atom above another structure of this formula, one from our own calculations in space group P2_1/c.", "At its size, the gap in r²SCAN+rVV10 is typically 20 to 40% too narrow, by our tests, and can be under half the real one."]}, "run_times": {"this_property": ["r²SCAN+rVV10 relaxation in a fixed cell, 5 runs (5 atoms, 432 k-points): from 8 s (1 step) to 15 s (4 steps) on 4 vCPUs (AMD EPYC), summing to 59 s.", "r²SCAN+rVV10 single point with band energies, 3 runs (5 atoms, 338 k-points): from 7 s (bands at 41 k-points) to 7 s (bands at 31 k-points) on 4 vCPUs (AMD EPYC), summing to 21 s.", "Together these used 5.3 vCPU-minutes."]}}